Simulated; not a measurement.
{"reaction": "WO(OMe)4 → WO(OMe)3 + OMe", "what": "Loss of OMe from tetramethoxooxotungsten as a radical, in the gas", "ligands": {"OMe": "methoxo"}, "about": "Each species is calculated as one uncharged molecule in vacuum, in its lowest form found, whatever its form in a real solid, liquid or vapour. Molecules are chosen to fill series, and some have never been made.", "series": ["Loss of X from W(O)X4 as a radical, in the gas"], "method": {"program": "The DFT code, in Gaussian basis sets, with all electrons and scalar relativity (X2C).", "structures": "Shapes, conformers and spins were searched with the learned potential OrbMol-v2. The lowest few of each spin were then relaxed in PBE0-D3(BJ), which also gave the harmonic vibrations. That used x2c-TZVPPall on C and H, and the energies' basis on other atoms.", "energies": "Single points on those structures, each with a search for lower electronic states, in x2c-TZVPPall (quadruple zeta from K on) with added diffuse functions, and with no counterpoise correction. Open shells are unrestricted, and so is a singlet where that lowers it. Each species has the spin that is lowest in ωB97M-V, which is the main method. ωB97M(2) is a double hybrid. Its second-order term can fail badly for a partly filled d shell, above all in the first row.", "CCSD(T)": "On restricted Hartree–Fock orbitals, in x2c-TZVPPall, plus MP2's change on going to x2c-QZVPPall with added diffuse functions. Hf to Hg instead have cc-pwCVTZ-PP and cc-pwCVQZ-PP, with core potentials. The valence is correlated, with any shells just under it, and the rest is frozen. It isn't extrapolated to a complete basis.", "thermal_terms": "An ideal gas at 1 bar, of rigid rotors with PBE0-D3(BJ)'s unscaled harmonic vibrations. The entropy of modes under about 100 cm⁻¹ is damped by Grimme's formula. Only one conformer counts, so entropies and free energies of floppy molecules are rough. All the methods share these terms, and the spin–orbit shift.", "charges_and_bond_orders": "Intrinsic charges and spin populations come from the DFT code's own form of intrinsic atomic orbitals, and bond orders are Wiberg–Mayer indices in similar orbitals.", "spin_orbit_coupling": "Its shift is that of self-consistent two-component PBE0, in a triple-zeta basis with spin–orbit core potentials on heavy atoms. A light degenerate radical has its first-order lowering instead, and a free F, Cl or Br atom has its hydride's shift plus that lowering (an atom's from the DFT code's built-in PBE atom)."}, "check_against_measurements": "This reaction counts as unchecked, as the check had too few cases like it. On 30 measured transition metals' bond enthalpies (nearly all to F, Cl or methyl, and none of them to Zr or Hf), ωB97M-V is off by a mean of 18 kJ/mol (4.8%), and passes the marks that were set beforehand.", "check_of_the_search": "Of 139 random reactions that were searched again, with 2.5 times the effort and other random starts, 0 of 263 species and 2 of 32 saddles came out over 4 kJ/mol lower. The largest fall in a barrier was 41 kJ/mol (13%). The reaction enthalpies moved by a mean of 0.1 kJ/mol (0.04%). That leaves out 1 whose repeat hadn't ended.", "products_less_reactants": {"enthalpy_at_298_K_kJ_per_mol": {"ωB97M-V": 354.0, "PBE0-D3(BJ)": 350.9, "r²SCAN-D4": 367.3, "ωB97M(2)": 374.4, "CCSD(T)": 375.8}, "agreement": "The 5 values agree on its sign. They span 25 kJ/mol, or 7% of ωB97M-V's.", "its_parts_kJ_per_mol": {"ωB97M-V electronic energy": 370.2, "spin–orbit shift": -2.2, "PBE0-D3(BJ) zero-point energy": -17.8, "heating to 298 K": 3.8}, "PBE0-D3(BJ)_entropy_at_298_K_J_per_mol_K": 191, "ωB97M-V_Gibbs_energy_at_1_bar_kJ_per_mol": {"298 K": 297, "500 K": 259, "700 K": 222}, "D3(BJ)_dispersion's_part_of_PBE0's_value_kJ_per_mol": 13.4}, "the_broken_bond_in_PBE0-D3(BJ)": {"ligand": "OMe", "distances_Å": {"W–O": 1.901}, "bond_order": 0.82, "relaxed_force_constant_N_per_m": 340, "ligand's_intrinsic_charge_e": -0.37, "ligand's_Bader_charge_e": -0.56, "electronic_energy_to_part_the_unrelaxed_fragments_kJ_per_mol": 443, "their_relaxation_afterwards_kJ_per_mol": {"the rest": -70, "the ligand": -6}}, "ceilings_on_the_rate": {"method": "A rough ceiling, as no path was searched: the equilibrium constant, times the rate at which the two products would rejoin if every collision of hard spheres 5 Å across did so, and at most kT/h. A barrier to rejoining, a change of spin or the need to line up makes the real rate lower, perhaps by powers of ten. It's the forward rate alone, in the high-pressure limit, so a small molecule at a reactor's pressure can be far slower, and a surface far faster. The rates aren't checked against measurements, and an error of 10 kJ/mol changes one 8-fold at 300 °C. The methods share their entropies, whose error can be tenfold too, and isn't in the spread.", "200 °C": {"log10_of_the_rate_per_s": {"ωB97M-V": -19.3, "PBE0-D3(BJ)": -18.9, "r²SCAN-D4": -20.7, "ωB97M(2)": -21.5, "CCSD(T)": -21.7}, "spread_across_methods_in_powers_of_ten": 2.7, "in_ωB97M-V": {"set_by": "the products' parting", "ΔH_kJ_per_mol": 353, "log10_of_the_prefactor_of_exp(−ΔH/RT)_per_s": 19.7}}, "300 °C": {"log10_of_the_rate_per_s": {"ωB97M-V": -12.5, "PBE0-D3(BJ)": -12.3, "r²SCAN-D4": -13.7, "ωB97M(2)": -14.4, "CCSD(T)": -14.5}, "spread_across_methods_in_powers_of_ten": 2.3, "in_ωB97M-V": {"set_by": "the products' parting", "ΔH_kJ_per_mol": 352, "log10_of_the_prefactor_of_exp(−ΔH/RT)_per_s": 19.6}}, "400 °C": {"log10_of_the_rate_per_s": {"ωB97M-V": -7.8, "PBE0-D3(BJ)": -7.6, "r²SCAN-D4": -8.8, "ωB97M(2)": -9.4, "CCSD(T)": -9.5}, "spread_across_methods_in_powers_of_ten": 1.9, "in_ωB97M-V": {"set_by": "the products' parting", "ΔH_kJ_per_mol": 351, "log10_of_the_prefactor_of_exp(−ΔH/RT)_per_s": 19.4}}}, "species": [{"species": "WO(OMe)4", "name": "tetramethoxooxotungsten", "formula": "C4H12O5W", "spin": "singlet", "starts_relaxed": {"by the learned potential": 32, "by DFT, until clearly higher": 3}, "in_PBE0-D3(BJ)": {"bonds_to_the_centre": [{"ligand": "O", "count": 1, "distances_Å": {"W–O": 1.692}, "bond_order": 1.81, "relaxed_force_constant_N_per_m": 909, "ligand's_intrinsic_charge_e": -0.59}, {"ligand": "OMe", "count": 3, "distances_Å": {"W–O": 1.901}, "bond_order": 0.82, "relaxed_force_constant_N_per_m": 340, "ligand's_intrinsic_charge_e": -0.37}, {"ligand": "OMe", "count": 1, "distances_Å": {"W–O": 1.885}, "bond_order": 0.88, "relaxed_force_constant_N_per_m": 363, "ligand's_intrinsic_charge_e": -0.32}], "angles_degrees": {"O–W–O": [83, 84, 86, 89, 102, 104, 106, 113, 141, 154]}, "centre's_charge_e": {"intrinsic": 2.0, "Bader": 3.08}, "dipole_moment_D": 2.42, "highest_filled_level_eV": -8.06, "orbital_gap_eV": 6.06, "zero_point_energy_kJ_per_mol": 450.4, "entropy_at_298_K_J_per_mol_K": 523, "strongest_harmonic_infrared_bands_[cm⁻¹,km/mol]": [[567, 432], [1112, 245], [1123, 381], [1143, 240], [1188, 230]], "atoms_Å": "W 0.000 0.000 0.000; O 0.923 0.000 -1.418; C -2.162 -1.645 -1.191; O -1.767 -0.477 -0.515; H -1.756 -2.534 -0.699; H -1.806 -1.632 -2.225; H -3.252 -1.697 -1.189; C 0.043 -2.372 1.883; O 0.258 -1.749 0.652; H 0.478 -3.373 1.861; H 0.521 -1.791 2.679; H -1.027 -2.456 2.102; C -1.457 2.424 -0.906; O -0.705 1.759 0.075; H -0.869 2.560 -1.819; H -2.353 1.846 -1.147; H -1.751 3.402 -0.519; C 1.355 1.795 2.073; O 0.985 0.568 1.512; H 0.677 2.584 1.738; H 1.315 1.721 3.163; H 2.376 2.049 1.773"}}, {"species": "WO(OMe)3", "name": "trimethoxooxotungsten", "formula": "C3H9O4W", "spin": "doublet", "⟨S²⟩_in_ωB97M-V": 0.753, "starts_relaxed": {"by the learned potential": 32, "by DFT, until clearly higher": 3}, "in_PBE0-D3(BJ)": {"bonds_to_the_centre": [{"ligand": "O", "count": 1, "distances_Å": {"W–O": 1.696}, "bond_order": 1.83, "relaxed_force_constant_N_per_m": 890, "ligand's_intrinsic_charge_e": -0.63}, {"ligand": "OMe", "count": 1, "distances_Å": {"W–O": 1.89}, "bond_order": 0.9, "relaxed_force_constant_N_per_m": 406, "ligand's_intrinsic_charge_e": -0.37}, {"ligand": "OMe", "count": 1, "distances_Å": {"W–O": 1.905}, "bond_order": 0.87, "relaxed_force_constant_N_per_m": 381, "ligand's_intrinsic_charge_e": -0.38}, {"ligand": "OMe", "count": 1, "distances_Å": {"W–O": 1.859}, "bond_order": 0.92, "relaxed_force_constant_N_per_m": 415, "ligand's_intrinsic_charge_e": -0.34}], "angles_degrees": {"O–W–O": [87, 108, 110, 114, 115, 120]}, "centre's_charge_e": {"intrinsic": 1.72, "Bader": 2.63}, "centre's_intrinsic_spin_population": 0.9, "dipole_moment_D": 3.06, "highest_filled_level_eV": -5.1, "orbital_gap_eV": 3.62, "zero_point_energy_kJ_per_mol": 337.2, "entropy_at_298_K_J_per_mol_K": 481, "strongest_harmonic_infrared_bands_[cm⁻¹,km/mol]": [[1021, 199], [1089, 259], [1117, 229], [1166, 226], [3032, 153]], "atoms_Å": "W 0.000 0.000 0.000; O 1.299 0.214 -1.070; C -0.184 1.584 2.594; O 0.348 0.572 1.768; H -0.700 1.122 3.440; H -0.886 2.214 2.044; H 0.635 2.198 2.975; C -1.819 1.891 -1.323; O -1.139 1.520 -0.148; H -2.134 1.018 -1.907; H -2.709 2.461 -1.047; H -1.178 2.515 -1.951; C -0.719 -2.938 -0.670; O -0.738 -1.706 0.003; H -1.644 -3.056 -1.239; H -0.652 -3.742 0.066; H 0.132 -3.004 -1.351"}}, {"species": "OMe", "name": "methoxyl radical", "formula": "CH3O", "smiles": "C[O]", "spin": "doublet", "⟨S²⟩_in_ωB97M-V": 0.754}], "run_times": ["search over shapes, conformers and spins, with the learned potential OrbMol-v2, 3 runs (5 to 22 atoms): 16 to 265 s each on 4 vCPUs (AMD EPYC).", "PBE0-D3(BJ) relaxations and vibrations, in the DFT code (22 atoms): 639 s on 16 vCPUs (AMD EPYC).", "single points in four functionals, with PBE0's charges and bond orders, in the DFT code (22 atoms): 120 s on 16 vCPUs (AMD EPYC).", "PBE0-D3(BJ) relaxations and vibrations, in the DFT code (17 atoms): 1,339 s on 8 vCPUs (AMD EPYC).", "single points in four functionals, with PBE0's charges and bond orders, in the DFT code (17 atoms): 253 s on 8 vCPUs (AMD EPYC).", "PBE0-D3(BJ) relaxations and vibrations, in the DFT code (5 atoms): 26 s on 4 vCPUs (AMD EPYC).", "single points in four functionals, with PBE0's charges and bond orders, in the DFT code (5 atoms): 17 s on 4 vCPUs (AMD EPYC).", "PBE0 single points without and with spin–orbit coupling, in the DFT code, 2 runs (17 to 22 atoms): 28 to 95 s each on 8 vCPUs (AMD EPYC).", "CCSD(T) in a triple-zeta basis, and MP2 in a quadruple-zeta one, in the DFT code, 2 runs (17 to 22 atoms): 33 to 58 s each on one H200.", "PBE0 single points without and with spin–orbit coupling, in the DFT code (5 atoms): 7 s on 4 vCPUs (AMD EPYC).", "CCSD(T) in a triple-zeta basis, and MP2 in a quadruple-zeta one, in the DFT code (5 atoms): 16 s on 4 vCPUs (AMD EPYC).", "PBE0-D3(BJ) single points of the two unrelaxed fragments, in the DFT code (17 atoms): 22 s on 8 vCPUs (AMD EPYC)."]}